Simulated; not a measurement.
{"series": "AlH(CH3)Cl* → AlH(CH3)* + Cl*, on the clean faces of conductors", "what_changes": "the face", "about": "These values are gathered from the members' own records, and the series may have further members that aren't given here. A pair of members is compared in the methods that have both. The methods disagree on it if two put it in opposite orders, each by more than any stated margin, and it's otherwise too close to tell if one is within that margin. Signs are counted likewise. A percentage is null where the mean size is within the margin. Agreement between methods doesn't show that they're right.", "quantities": [{"quantity": "the reaction's energy, in eV", "methods_and_checks": ["Plane-wave PAW DFT. rev-vdW-DF2 made the structures and vibrations, from starts that learned potentials proposed, and r²SCAN+rVV10, optB88-vdW and RPBE are single points on those structures. optB88-vdW is close kin to rev-vdW-DF2, so their agreement shows little, and RPBE has no dispersion, so it binds large fragments too weakly. A star marks what is adsorbed. Each fragment is alone in its cell on a clean face, where a film that grows is crowded and rough. Energies are electronic, with no zero-point energy unless they say so. Against 9 binding energies of H, O and small molecules on Ru, Rh and Ir, derived from measurements, the mean absolute error was 0.33 eV (29% of the mean size) in rev-vdW-DF2, 0.49 (43%) in r²SCAN+rVV10, 0.33 (29%) in optB88-vdW and 0.29 (25%) in RPBE. In rev-vdW-DF2, all of them were too strong. RPBE's error is mostly that of NH₃ and two alkanes, which it binds too weakly or not at all. In rev-vdW-DF2, 7 differences between them of over 0.2 eV (0.61 on average) were 25% off, and 100% had the right sign. So rev-vdW-DF2 missed our pass mark (0.2 eV and 25%, with differences under 50% off and 85% right in sign). Trends between faces are barely tested. No measured case had a halogen, a precursor or a large ligand, or was on Mo or a compound. In all 26 whole reactions that were checked against tabulated enthalpies (of metal halides, carbonyls and RuO₄), all four methods put the way from the gaseous precursor to the film too far uphill, by a mean 1.6 to 1.9 eV a molecule (47% to 57% of the mean size). Their spread doesn't show this error, and how it's shared among the steps is unknown."], "members": [{"member": "Al₃Sc(111)", "rev-vdW-DF2": -0.33, "r²SCAN+rVV10": -0.28, "optB88-vdW": -0.31, "RPBE": -0.25}, {"member": "Al₃Ta(110)", "rev-vdW-DF2": 0.45, "r²SCAN+rVV10": 0.51, "optB88-vdW": 0.47, "RPBE": 0.36}, {"member": "Al₃Ti(110)", "rev-vdW-DF2": 0.22, "r²SCAN+rVV10": 0.23, "optB88-vdW": 0.23, "RPBE": 0.15}, {"member": "CoAl(110)", "rev-vdW-DF2": -0.33, "r²SCAN+rVV10": -0.51, "optB88-vdW": -0.24, "RPBE": -0.21}, {"member": "IrAl(110)", "note": "AlH(CH3)* is 0.80 eV higher in rev-vdW-DF2 in the lowest pose found with no bond past the usual limit.", "rev-vdW-DF2": 0.23, "r²SCAN+rVV10": 0.16, "optB88-vdW": 0.31, "RPBE": 0.29}, {"member": "NiAl(100)", "rev-vdW-DF2": -0.27, "r²SCAN+rVV10": -0.3, "optB88-vdW": -0.25, "RPBE": -0.35}, {"member": "NiAl(110)", "rev-vdW-DF2": 0.43, "r²SCAN+rVV10": 0.35, "optB88-vdW": 0.48, "RPBE": 0.5}, {"member": "Ni₂Al₃(10-11)", "rev-vdW-DF2": -0.08, "r²SCAN+rVV10": -0.11, "optB88-vdW": -0.03, "RPBE": -0.18}, {"member": "RhAl(110)", "note": "AlH(CH3)* is 0.62 eV higher in rev-vdW-DF2 in the lowest pose found with no bond past the usual limit.", "rev-vdW-DF2": 0.04, "r²SCAN+rVV10": -0.06, "optB88-vdW": 0.12, "RPBE": 0.13}, {"member": "RuAl(100)", "rev-vdW-DF2": 0.58, "r²SCAN+rVV10": 0.73, "optB88-vdW": 0.55, "RPBE": 0.43}, {"member": "RuAl(110)", "rev-vdW-DF2": -0.16, "r²SCAN+rVV10": -0.2, "optB88-vdW": -0.1, "RPBE": -0.07}, {"member": "γ-TiAl(110)", "rev-vdW-DF2": 0.18, "r²SCAN+rVV10": 0.22, "optB88-vdW": 0.2, "RPBE": 0.16}, {"member": "η₂-CuAl(001)", "rev-vdW-DF2": 0.05, "r²SCAN+rVV10": 0.19, "optB88-vdW": 0.0, "RPBE": -0.06}, {"member": "θ-CuAl₂(001)", "rev-vdW-DF2": 0.14, "r²SCAN+rVV10": 0.29, "optB88-vdW": 0.06, "RPBE": 0.02}, {"member": "θ-CuAl₂(101)", "rev-vdW-DF2": 0.04, "r²SCAN+rVV10": -0.08, "optB88-vdW": 0.08, "RPBE": -0.01}], "agreement": {"margin": 0.05, "all methods but RPBE": {"on_each_member's_sign": {"agree": 11, "disagree": 2, "too_close_to_tell": 2}, "on_each_pair's_order": {"agree": 84, "disagree": 9, "too_close_to_tell": 12}}, "all methods": {"on_each_member's_sign": {"agree": 10, "disagree": 3, "too_close_to_tell": 2}, "on_each_pair's_order": {"agree": 78, "disagree": 14, "too_close_to_tell": 13}}, "r²SCAN+rVV10 against rev-vdW-DF2": {"on_each_member's_sign": {"agree": 12, "disagree": 0, "too_close_to_tell": 3}, "on_each_pair's_order": {"agree": 88, "disagree": 2, "too_close_to_tell": 15}, "mean_difference": -0.00333, "mean_absolute_difference_as_percent_of_the_mean_size": 35.4, "mean_absolute_difference_in_changes_between_members_as_percent_of_their_mean_size": 35.9}, "optB88-vdW against rev-vdW-DF2": {"on_each_member's_sign": {"agree": 11, "disagree": 0, "too_close_to_tell": 4}, "on_each_pair's_order": {"agree": 92, "disagree": 1, "too_close_to_tell": 12}, "mean_difference": 0.0253, "mean_absolute_difference_as_percent_of_the_mean_size": 19.8, "mean_absolute_difference_in_changes_between_members_as_percent_of_their_mean_size": 16.6}, "RPBE against rev-vdW-DF2": {"on_each_member's_sign": {"agree": 11, "disagree": 0, "too_close_to_tell": 4}, "on_each_pair's_order": {"agree": 86, "disagree": 5, "too_close_to_tell": 14}, "mean_difference": -0.0187, "mean_absolute_difference_as_percent_of_the_mean_size": 36.8, "mean_absolute_difference_in_changes_between_members_as_percent_of_their_mean_size": 32.7}}}, {"quantity": "the barrier, as the rise from the reactants to the highest of them, the top and the products, in eV", "methods_and_checks": ["Plane-wave PAW DFT. rev-vdW-DF2 made the structures and vibrations, from starts that learned potentials proposed, and r²SCAN+rVV10, optB88-vdW and RPBE are single points on those structures. optB88-vdW is close kin to rev-vdW-DF2, so their agreement shows little, and RPBE has no dispersion, so it binds large fragments too weakly. A star marks what is adsorbed. Each fragment is alone in its cell on a clean face, where a film that grows is crowded and rough. Energies are electronic, with no zero-point energy unless they say so. Against 15 barriers of small molecules on Ru, Rh, Ir and NiAl, derived from measurements (three are those of functionals that match molecular beams, one of them RPBE), the mean absolute error was 0.41 eV (46% of the mean size) in rev-vdW-DF2, 0.50 (55%) in r²SCAN+rVV10, 0.35 (39%) in optB88-vdW and 0.16 (18%) in RPBE. On average rev-vdW-DF2 put the 7 from the gas 0.56 eV (77%) too low, the 5 splittings on the surface 0.29 eV (31%) too low and the 3 recombinations 0.28 eV (22%) too high. In rev-vdW-DF2, 29 differences between them of over 0.2 eV (0.87 on average) were 58% off, and 86% had the right sign. So rev-vdW-DF2 missed our pass mark (0.2 eV and 25%, with differences under 50% off and 85% right in sign). RPBE met it. Trends between faces are barely tested. No measured case had a halogen, a precursor or a large ligand, or was on Mo or a silicide. In all 26 whole reactions that were checked against tabulated enthalpies (of metal halides, carbonyls and RuO₄), all four methods put the way from the gaseous precursor to the film too far uphill, by a mean 1.6 to 1.9 eV a molecule (47% to 57% of the mean size). Their spread doesn't show this error, and how it's shared among the steps is unknown."], "members": [{"member": "Al₃Sc(111)", "rev-vdW-DF2": 0.03, "r²SCAN+rVV10": 0.1, "optB88-vdW": 0.04, "RPBE": 0.07}, {"member": "Al₃Ta(110)", "rev-vdW-DF2": 0.45, "r²SCAN+rVV10": 0.51, "optB88-vdW": 0.47, "RPBE": 0.36}, {"member": "Al₃Ti(110)", "rev-vdW-DF2": 0.22, "r²SCAN+rVV10": 0.25, "optB88-vdW": 0.23, "RPBE": 0.2}, {"member": "CoAl(110)", "rev-vdW-DF2": 0.06, "r²SCAN+rVV10": 0.0, "optB88-vdW": 0.08, "RPBE": 0.11}, {"member": "IrAl(110)", "note": "AlH(CH3)* is 0.80 eV higher in rev-vdW-DF2 in the lowest pose found with no bond past the usual limit.", "rev-vdW-DF2": 0.25, "r²SCAN+rVV10": 0.19, "optB88-vdW": 0.31, "RPBE": 0.32}, {"member": "NiAl(100)", "rev-vdW-DF2": 0.18, "r²SCAN+rVV10": 0.22, "optB88-vdW": 0.17, "RPBE": 0.17}, {"member": "NiAl(110)", "rev-vdW-DF2": 0.56, "r²SCAN+rVV10": 0.5, "optB88-vdW": 0.62, "RPBE": 0.63}, {"member": "Ni₂Al₃(10-11)", "rev-vdW-DF2": 0.24, "r²SCAN+rVV10": 0.16, "optB88-vdW": 0.28, "RPBE": 0.26}, {"member": "RhAl(110)", "note": "AlH(CH3)* is 0.62 eV higher in rev-vdW-DF2 in the lowest pose found with no bond past the usual limit.", "rev-vdW-DF2": 0.11, "r²SCAN+rVV10": 0.05, "optB88-vdW": 0.15, "RPBE": 0.18}, {"member": "RuAl(100)", "rev-vdW-DF2": 0.61, "r²SCAN+rVV10": 0.76, "optB88-vdW": 0.59, "RPBE": 0.56}, {"member": "RuAl(110)", "rev-vdW-DF2": 0.08, "r²SCAN+rVV10": 0.08, "optB88-vdW": 0.11, "RPBE": 0.13}, {"member": "γ-TiAl(110)", "rev-vdW-DF2": 0.22, "r²SCAN+rVV10": 0.28, "optB88-vdW": 0.23, "RPBE": 0.24}, {"member": "η₂-CuAl(001)", "rev-vdW-DF2": 0.43, "r²SCAN+rVV10": 0.61, "optB88-vdW": 0.4, "RPBE": 0.44}, {"member": "θ-CuAl₂(001)", "rev-vdW-DF2": 0.24, "r²SCAN+rVV10": 0.37, "optB88-vdW": 0.22, "RPBE": 0.19}, {"member": "θ-CuAl₂(101)", "rev-vdW-DF2": 0.15, "r²SCAN+rVV10": 0.04, "optB88-vdW": 0.14, "RPBE": 0.11}], "agreement": {"margin": 0.05, "all methods but RPBE": {"on_each_member's_sign": {"agree": 11, "disagree": 0, "too_close_to_tell": 4}, "on_each_pair's_order": {"agree": 74, "disagree": 8, "too_close_to_tell": 23}}, "all methods": {"on_each_member's_sign": {"agree": 11, "disagree": 0, "too_close_to_tell": 4}, "on_each_pair's_order": {"agree": 70, "disagree": 10, "too_close_to_tell": 25}}, "r²SCAN+rVV10 against rev-vdW-DF2": {"on_each_member's_sign": {"agree": 11, "disagree": 0, "too_close_to_tell": 4}, "on_each_pair's_order": {"agree": 76, "disagree": 3, "too_close_to_tell": 26}, "mean_difference": 0.0193, "mean_absolute_difference_as_percent_of_the_mean_size": 30.0, "mean_absolute_difference_in_changes_between_members_as_percent_of_their_mean_size": 51.9}, "optB88-vdW against rev-vdW-DF2": {"on_each_member's_sign": {"agree": 14, "disagree": 0, "too_close_to_tell": 1}, "on_each_pair's_order": {"agree": 81, "disagree": 0, "too_close_to_tell": 24}, "mean_difference": 0.014, "mean_absolute_difference_as_percent_of_the_mean_size": 10.2, "mean_absolute_difference_in_changes_between_members_as_percent_of_their_mean_size": 16.6}, "RPBE against rev-vdW-DF2": {"on_each_member's_sign": {"agree": 14, "disagree": 0, "too_close_to_tell": 1}, "on_each_pair's_order": {"agree": 75, "disagree": 0, "too_close_to_tell": 30}, "mean_difference": 0.00933, "mean_absolute_difference_as_percent_of_the_mean_size": 17.2, "mean_absolute_difference_in_changes_between_members_as_percent_of_their_mean_size": 29.4}}}]}